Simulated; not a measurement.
{"series": "A molecule breaks one of a surface atom's bonds (the etchant: HF; the proton's relay: none; the surface: β-Si₃N₄(0001) with 6.0 NH₂ and 6.0 NH per nm²; the site: 1; the atom's end groups at first: F; the reacting element: Sn; the kind of bond: one to the solid; the earlier steps' gas: HF)", "what_changes": "the number of earlier steps on that atom", "about": "These values are gathered from the members' own records, and the series may have further members that aren't given here. A pair of members is compared in the methods that have both. The methods disagree on it if two put it in opposite orders, each by more than any stated margin, and it's otherwise too close to tell if one is within that margin. Signs are counted likewise. A percentage is null where the mean size is within the margin. Agreement between methods doesn't show that they're right.", "quantities": [{"quantity": "the barrier from the lowest earlier minimum on the surface to the saddle, in eV", "methods_and_checks": [{"for": ["0, (*N)₂(*NH)SnF, bond to *NH (a back bond)", "2, (*N)SnF₃, bond to *N (a back bond)"], "about": "Plane-wave PAW DFT on slabs in VASP 6.6.1, with no zero-point terms. A learned potential proposed the structures, r²SCAN+rVV10 converged them, and any other method is a single point on those. Where 17 saddles from the same search were set against experiments, mostly for small molecules on silicon and metals, r²SCAN+rVV10's energy from the gas was off by 0.38 eV on average (70% of their mean size), and too low in 16. Against seven measured activation energies of eliminations from silanes, halodisilanes and germanes in the gas, r²SCAN+rVV10 with zero-point terms was off by 0.18 eV on average (8%), and missed our mark on the changes between like reactions (0.28 eV off, or about 100% of their mean size). On those molecules ωB97M-V (7%) and CCSD(T) (5%) met our marks. The highest step of one atom's removal didn't predict the measured activation energies of eight whole etches of Si and SiO₂, and missed our mark. Three of those, all by halogens or their atoms, had a stage for which no path to a stable product was found, and the other five were off by 0.8 eV on average (about 80%). These checks, and any counts of repeated searches, are from calculations in our DFT code, another code. The quickest 26 of 28 steps that were searched afresh in both codes had the same sort of outcome, though in one a search found only a part of the path. Their r²SCAN+rVV10 barriers and other energies differed by a mean 0.018 eV (under 2%), and by at most 0.05 eV but for two reaction energies (0.13 and 0.28 eV), whose searches probably found different products. The other 2 weren't compared. RPBE has no dispersion term, so can put a state that dispersion binds, as it does a large adsorbed molecule, far too high. The methods' agreement is therefore also counted without it. A value “on a cluster” is a hybrid's on the slab, corrected to the named method on a cluster that is cut from it, and so isn't independent of that hybrid's."}, {"for": ["1, (*N)₂SnF₂, bond to *N (a back bond)"], "about": "Plane-wave PAW DFT on slabs in VASP 6.6.1, with no zero-point terms. A learned potential proposed the structures, r²SCAN+rVV10 converged them, and any other method is a single point on those. Where 17 saddles from the same search were set against experiments, mostly for small molecules on silicon and metals, r²SCAN+rVV10's energy from the gas was off by 0.38 eV on average (70% of their mean size), and too low in 16. Against seven measured activation energies of eliminations from silanes, halodisilanes and germanes in the gas, r²SCAN+rVV10 with zero-point terms was off by 0.18 eV on average (8%), and missed our mark on the changes between like reactions (0.28 eV off, or about 100% of their mean size). On those molecules ωB97M-V (7%) and CCSD(T) (5%) met our marks. The highest step of one atom's removal didn't predict the measured activation energies of eight whole etches of Si and SiO₂, and missed our mark. Three of those, all by halogens or their atoms, had a stage for which no path to a stable product was found, and the other five were off by 0.8 eV on average (about 80%). These checks, and any counts of repeated searches, are from calculations in our DFT code, another code. The quickest 26 of 28 steps that were searched afresh in both codes had the same sort of outcome, though in one a search found only a part of the path. Their r²SCAN+rVV10 barriers and other energies differed by a mean 0.018 eV (under 2%), and by at most 0.05 eV but for two reaction energies (0.13 and 0.28 eV), whose searches probably found different products. The other 2 weren't compared. RPBE has no dispersion term, so can put a state that dispersion binds, as it does a large adsorbed molecule, far too high. The methods' agreement is therefore also counted without it."}]}, {"quantity": "the largest rise on the whole way from the reactants to the products, any desorption included, in eV", "methods_and_checks": [{"for": ["0, (*N)₂(*NH)SnF, bond to *NH (a back bond)", "2, (*N)SnF₃, bond to *N (a back bond)"], "about": "Plane-wave PAW DFT on slabs in VASP 6.6.1, with no zero-point terms. A learned potential proposed the structures, r²SCAN+rVV10 converged them, and any other method is a single point on those. Where 17 saddles from the same search were set against experiments, mostly for small molecules on silicon and metals, r²SCAN+rVV10's energy from the gas was off by 0.38 eV on average (70% of their mean size), and too low in 16. Against seven measured activation energies of eliminations from silanes, halodisilanes and germanes in the gas, r²SCAN+rVV10 with zero-point terms was off by 0.18 eV on average (8%), and missed our mark on the changes between like reactions (0.28 eV off, or about 100% of their mean size). On those molecules ωB97M-V (7%) and CCSD(T) (5%) met our marks. The highest step of one atom's removal didn't predict the measured activation energies of eight whole etches of Si and SiO₂, and missed our mark. Three of those, all by halogens or their atoms, had a stage for which no path to a stable product was found, and the other five were off by 0.8 eV on average (about 80%). These checks, and any counts of repeated searches, are from calculations in our DFT code, another code. The quickest 26 of 28 steps that were searched afresh in both codes had the same sort of outcome, though in one a search found only a part of the path. Their r²SCAN+rVV10 barriers and other energies differed by a mean 0.018 eV (under 2%), and by at most 0.05 eV but for two reaction energies (0.13 and 0.28 eV), whose searches probably found different products. The other 2 weren't compared. RPBE has no dispersion term, so can put a state that dispersion binds, as it does a large adsorbed molecule, far too high. The methods' agreement is therefore also counted without it. A value “on a cluster” is a hybrid's on the slab, corrected to the named method on a cluster that is cut from it, and so isn't independent of that hybrid's."}, {"for": ["1, (*N)₂SnF₂, bond to *N (a back bond)"], "about": "Plane-wave PAW DFT on slabs in VASP 6.6.1, with no zero-point terms. A learned potential proposed the structures, r²SCAN+rVV10 converged them, and any other method is a single point on those. Where 17 saddles from the same search were set against experiments, mostly for small molecules on silicon and metals, r²SCAN+rVV10's energy from the gas was off by 0.38 eV on average (70% of their mean size), and too low in 16. Against seven measured activation energies of eliminations from silanes, halodisilanes and germanes in the gas, r²SCAN+rVV10 with zero-point terms was off by 0.18 eV on average (8%), and missed our mark on the changes between like reactions (0.28 eV off, or about 100% of their mean size). On those molecules ωB97M-V (7%) and CCSD(T) (5%) met our marks. The highest step of one atom's removal didn't predict the measured activation energies of eight whole etches of Si and SiO₂, and missed our mark. Three of those, all by halogens or their atoms, had a stage for which no path to a stable product was found, and the other five were off by 0.8 eV on average (about 80%). These checks, and any counts of repeated searches, are from calculations in our DFT code, another code. The quickest 26 of 28 steps that were searched afresh in both codes had the same sort of outcome, though in one a search found only a part of the path. Their r²SCAN+rVV10 barriers and other energies differed by a mean 0.018 eV (under 2%), and by at most 0.05 eV but for two reaction energies (0.13 and 0.28 eV), whose searches probably found different products. The other 2 weren't compared. RPBE has no dispersion term, so can put a state that dispersion binds, as it does a large adsorbed molecule, far too high. The methods' agreement is therefore also counted without it."}]}, {"quantity": "the saddle's energy from the gas, in eV", "methods_and_checks": [{"for": ["0, (*N)₂(*NH)SnF, bond to *NH (a back bond)", "2, (*N)SnF₃, bond to *N (a back bond)"], "about": "Plane-wave PAW DFT on slabs in VASP 6.6.1, with no zero-point terms. A learned potential proposed the structures, r²SCAN+rVV10 converged them, and any other method is a single point on those. Where 17 saddles from the same search were set against experiments, mostly for small molecules on silicon and metals, r²SCAN+rVV10's energy from the gas was off by 0.38 eV on average (70% of their mean size), and too low in 16. Against seven measured activation energies of eliminations from silanes, halodisilanes and germanes in the gas, r²SCAN+rVV10 with zero-point terms was off by 0.18 eV on average (8%), and missed our mark on the changes between like reactions (0.28 eV off, or about 100% of their mean size). On those molecules ωB97M-V (7%) and CCSD(T) (5%) met our marks. The highest step of one atom's removal didn't predict the measured activation energies of eight whole etches of Si and SiO₂, and missed our mark. Three of those, all by halogens or their atoms, had a stage for which no path to a stable product was found, and the other five were off by 0.8 eV on average (about 80%). These checks, and any counts of repeated searches, are from calculations in our DFT code, another code. The quickest 26 of 28 steps that were searched afresh in both codes had the same sort of outcome, though in one a search found only a part of the path. Their r²SCAN+rVV10 barriers and other energies differed by a mean 0.018 eV (under 2%), and by at most 0.05 eV but for two reaction energies (0.13 and 0.28 eV), whose searches probably found different products. The other 2 weren't compared. RPBE has no dispersion term, so can put a state that dispersion binds, as it does a large adsorbed molecule, far too high. The methods' agreement is therefore also counted without it. A value “on a cluster” is a hybrid's on the slab, corrected to the named method on a cluster that is cut from it, and so isn't independent of that hybrid's."}, {"for": ["1, (*N)₂SnF₂, bond to *N (a back bond)"], "about": "Plane-wave PAW DFT on slabs in VASP 6.6.1, with no zero-point terms. A learned potential proposed the structures, r²SCAN+rVV10 converged them, and any other method is a single point on those. Where 17 saddles from the same search were set against experiments, mostly for small molecules on silicon and metals, r²SCAN+rVV10's energy from the gas was off by 0.38 eV on average (70% of their mean size), and too low in 16. Against seven measured activation energies of eliminations from silanes, halodisilanes and germanes in the gas, r²SCAN+rVV10 with zero-point terms was off by 0.18 eV on average (8%), and missed our mark on the changes between like reactions (0.28 eV off, or about 100% of their mean size). On those molecules ωB97M-V (7%) and CCSD(T) (5%) met our marks. The highest step of one atom's removal didn't predict the measured activation energies of eight whole etches of Si and SiO₂, and missed our mark. Three of those, all by halogens or their atoms, had a stage for which no path to a stable product was found, and the other five were off by 0.8 eV on average (about 80%). These checks, and any counts of repeated searches, are from calculations in our DFT code, another code. The quickest 26 of 28 steps that were searched afresh in both codes had the same sort of outcome, though in one a search found only a part of the path. Their r²SCAN+rVV10 barriers and other energies differed by a mean 0.018 eV (under 2%), and by at most 0.05 eV but for two reaction energies (0.13 and 0.28 eV), whose searches probably found different products. The other 2 weren't compared. RPBE has no dispersion term, so can put a state that dispersion binds, as it does a large adsorbed molecule, far too high. The methods' agreement is therefore also counted without it."}], "agreement": {"margin": 0.03, "all methods but CCSD(T) on a cluster and RPBE and ωB97M-V on a cluster": {"on_each_pair's_order": {"agree": 3, "disagree": 0}}, "all methods": {"on_each_pair's_order": {"agree": 3, "disagree": 0}}, "HSE06-D3(BJ) against r²SCAN+rVV10": {"on_each_pair's_order": {"agree": 3, "disagree": 0}, "mean_difference": 0.21, "mean_absolute_difference_as_percent_of_the_mean_size": 53.4}, "rev-vdW-DF2 against r²SCAN+rVV10": {"on_each_pair's_order": {"agree": 3, "disagree": 0}, "mean_difference": 0.113, "mean_absolute_difference_as_percent_of_the_mean_size": 28.8}, "RPBE against r²SCAN+rVV10": {"on_each_pair's_order": {"agree": 3, "disagree": 0}, "mean_difference": 0.663, "mean_absolute_difference_as_percent_of_the_mean_size": 168.6}, "ωB97M-V on a cluster against r²SCAN+rVV10": {"on_each_pair's_order": {"agree": 1, "disagree": 0}, "mean_difference": 0.22, "mean_absolute_difference_as_percent_of_the_mean_size": 60.3}}}, {"quantity": "the adsorption energy, in eV"}, {"quantity": "the reaction energy, in eV", "methods_and_checks": [{"for": ["0, (*N)₂(*NH)SnF, bond to *NH (a back bond)", "2, (*N)SnF₃, bond to *N (a back bond)"], "about": "Plane-wave PAW DFT on slabs in VASP 6.6.1, with no zero-point terms. A learned potential proposed the structures, r²SCAN+rVV10 converged them, and any other method is a single point on those. Where 17 saddles from the same search were set against experiments, mostly for small molecules on silicon and metals, r²SCAN+rVV10's energy from the gas was off by 0.38 eV on average (70% of their mean size), and too low in 16. Against seven measured activation energies of eliminations from silanes, halodisilanes and germanes in the gas, r²SCAN+rVV10 with zero-point terms was off by 0.18 eV on average (8%), and missed our mark on the changes between like reactions (0.28 eV off, or about 100% of their mean size). On those molecules ωB97M-V (7%) and CCSD(T) (5%) met our marks. The highest step of one atom's removal didn't predict the measured activation energies of eight whole etches of Si and SiO₂, and missed our mark. Three of those, all by halogens or their atoms, had a stage for which no path to a stable product was found, and the other five were off by 0.8 eV on average (about 80%). These checks, and any counts of repeated searches, are from calculations in our DFT code, another code. The quickest 26 of 28 steps that were searched afresh in both codes had the same sort of outcome, though in one a search found only a part of the path. Their r²SCAN+rVV10 barriers and other energies differed by a mean 0.018 eV (under 2%), and by at most 0.05 eV but for two reaction energies (0.13 and 0.28 eV), whose searches probably found different products. The other 2 weren't compared. RPBE has no dispersion term, so can put a state that dispersion binds, as it does a large adsorbed molecule, far too high. The methods' agreement is therefore also counted without it. A value “on a cluster” is a hybrid's on the slab, corrected to the named method on a cluster that is cut from it, and so isn't independent of that hybrid's."}, {"for": ["1, (*N)₂SnF₂, bond to *N (a back bond)"], "about": "Plane-wave PAW DFT on slabs in VASP 6.6.1, with no zero-point terms. A learned potential proposed the structures, r²SCAN+rVV10 converged them, and any other method is a single point on those. Where 17 saddles from the same search were set against experiments, mostly for small molecules on silicon and metals, r²SCAN+rVV10's energy from the gas was off by 0.38 eV on average (70% of their mean size), and too low in 16. Against seven measured activation energies of eliminations from silanes, halodisilanes and germanes in the gas, r²SCAN+rVV10 with zero-point terms was off by 0.18 eV on average (8%), and missed our mark on the changes between like reactions (0.28 eV off, or about 100% of their mean size). On those molecules ωB97M-V (7%) and CCSD(T) (5%) met our marks. The highest step of one atom's removal didn't predict the measured activation energies of eight whole etches of Si and SiO₂, and missed our mark. Three of those, all by halogens or their atoms, had a stage for which no path to a stable product was found, and the other five were off by 0.8 eV on average (about 80%). These checks, and any counts of repeated searches, are from calculations in our DFT code, another code. The quickest 26 of 28 steps that were searched afresh in both codes had the same sort of outcome, though in one a search found only a part of the path. Their r²SCAN+rVV10 barriers and other energies differed by a mean 0.018 eV (under 2%), and by at most 0.05 eV but for two reaction energies (0.13 and 0.28 eV), whose searches probably found different products. The other 2 weren't compared. RPBE has no dispersion term, so can put a state that dispersion binds, as it does a large adsorbed molecule, far too high. The methods' agreement is therefore also counted without it."}], "agreement": {"margin": 0.03, "all methods but CCSD(T) on a cluster and RPBE and ωB97M-V on a cluster": {"on_each_pair's_order": {"agree": 2, "disagree": 0, "too_close_to_tell": 1}}, "all methods": {"on_each_pair's_order": {"agree": 2, "disagree": 1}}, "HSE06-D3(BJ) against r²SCAN+rVV10": {"on_each_pair's_order": {"agree": 2, "disagree": 0, "too_close_to_tell": 1}, "mean_difference": 0.163, "mean_absolute_difference_as_percent_of_the_mean_size": 12.0}, "rev-vdW-DF2 against r²SCAN+rVV10": {"on_each_pair's_order": {"agree": 2, "disagree": 0, "too_close_to_tell": 1}, "mean_difference": 0.0333, "mean_absolute_difference_as_percent_of_the_mean_size": 12.7}, "RPBE against r²SCAN+rVV10": {"on_each_pair's_order": {"agree": 2, "disagree": 1}, "mean_difference": -0.0867, "mean_absolute_difference_as_percent_of_the_mean_size": 49.0}}}]}